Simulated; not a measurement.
{"material": "HfSe₂ on ZrSe₂, parallel", "series": ["One layer on ZrSe₂, parallel, on a common lattice: the upper layer changes", "HfSe₂ on one layer, parallel, on a common lattice: the lower layer changes"], "method": "Plane-wave PAW DFT in VASP, with static nuclei and a dipole correction, for a free-standing stack. It's relaxed in r²SCAN+rVV10 at 380 eV and 12×12 k-points, and again in each of rev-vdW-DF2, optB86b-vdW and LDA, on that method's own lattice. The layers are strained to one lattice, at which their tensions cancel, so there is no moiré. HSE06-D3(BJ) gives single points on the r²SCAN+rVV10 structures, at 350 eV and 9×9 k-points. Levels are generalised Kohn–Sham ones, on the mesh and the lines of symmetry, or for HSE06 on its mesh and at the main method's edges and valleys. Spin–orbit coupling is left out unless it's named, and starts with spin were tried in r²SCAN+rVV10. Each layer's type of structure is assumed, and it may never have been made in that form. The whole upper layer is shifted along the cell's long diagonal, and at each shift only its mean place in the plane is held. Each stacking keeps its symmetry, which in the hollows is threefold. Barriers and stresses are read from a Fourier series through those energies and slopes. Real bilayers switch by moving their walls, so the barrier gives no coercive field. Where a gap is closed, or so small that the smearing lets charge cross it, those k-points are too few. So unless a doubt says otherwise, the levels there, and any step and moved electrons, are from single points with 30×30 k-points and a smearing of 0.01 eV. Two hollows whose steps are subtracted share those settings. A stacking's energy is also from those points if both it and the first hollow have one. The structures, modes, binding energies, sliding curves and barriers keep the usual settings. The FFT grids are set by hand, so that compared runs share them, and VASP warns wherever one is under its accurate size.", "definitions": "In the eclipsed stacking the facing anions lie over each other, and the hollow ones are a third and two thirds of the cell's long diagonal from it. A stacking's letters are its planes' sites from the bottom, with capitals for the anions and a space between layers. Two layers are parallel if the sites run the same way from the first plane of each to its second. The binding energy is against the layers alone on the same lattice, per area of one interface, and a spacing is between the facing planes of atoms. The potential's step is the electrostatic potential in the vacuum above less that below, and so is positive where the dipole points up. An electron's vacuum level is that much higher below than above. The polarisation is the dipole per area, which is ε₀ times the step. The moved electrons are those that cross the middle of a gap as the layers are put together.", "known_errors": ["Against measurements, r²SCAN+rVV10's mean absolute error, as a share of their mean, is 16% for the steps of BN's and four dichalcogenides' parallel stacks of 2 to 6 layers (chiefly Wang et al., arXiv:2108.07659, and Cao et al., arXiv:2407.20303; 14 values, mostly too low; 18% in changes between like cases, with 13 of 16 the right way; mark met); 2.8% for a BN bilayer's steps up to 1.7 GPa (arXiv:2609.30491; 5 values, mostly too high; 13% in changes between like cases, with 10 of 10 the right way; mark met); 6% for the splittings at K between the layers of WSe₂ (2 values; 36% in changes between like cases, with 1 of 1 the right way; mark met); 7% for bilayers' shear modes (10 values, mostly too low; 29% in changes between like cases, with 4 of 4 the right way; mark met); 6% for their breathing modes (7 values, mostly too low; 48% in changes between like cases, with 5 of 5 the right way; mark met); 51% for a shear wall's width in WS₂ (Weston et al., arXiv:1911.12664, who don't define it; 1 value, too high; mark missed); 0.3% for hexagonal layers' lattice constants, against their bulk crystals' (11 values, mostly too high; 2.2% in changes between like cases, with 53 of 53 the right way; mark met); 1.6% for the distances between layers' middles, against their bulk crystals' (13 values, mostly too high; 3.4% in changes between like cases, with 67 of 67 the right way; mark met). The marks are our own, and were set beforehand.", "Barriers and binding energies weren't checked against measurements. In an early sample of these bilayers, the bridge's energy differs from the RPA's by 6% (40 cases, and 30% at worst) in r²SCAN+rVV10, and by 77% (40 cases, mostly above, and 124% at worst) in HSE06-D3(BJ). Neither the RPA nor HSE06-D3(BJ) has its own spacings, on which that energy depends steeply.", "The LDA has no long-range dispersion. Its binding energies in an early sample of bilayers differ from r²SCAN+rVV10's by 34% (144 cases, mostly below, and 50% at worst).", "In an early sample, Quantum ESPRESSO differs from VASP by 7% (47 cases, mostly below, and at worst −9.9 against +1.9 mV) in the step, and 11% (56 cases, mostly below, and 18% at worst) in the bridge's energy. Each such percentage is the sum of the differences' sizes over the sum of the values'. A later case can differ by more than the sample's worst.", "A Janus layer's own step differs between the codes through Quantum ESPRESSO's potentials, which were made for PBE. In one MoSSe layer its step is 11% under VASP's with PseudoDojo's and 5% over with SG15's, while harder potentials move VASP's by under 2%.", "Band edges and gaps weren't checked against measurements. These methods' gaps, HSE06's included, are usually under a free layer's quasiparticle gap."], "doubts": ["Some of these results are doubtful; see the notes after them."], "layers_from_the_bottom": [{"layer": "ZrSe₂", "structure": "octahedral (T)", "r²SCAN+rVV10": {"own_lattice_constant_A": 3.791, "strain_percent": -0.59, "size_of_its_own_step_V": 0.0}}, {"layer": "HfSe₂", "structure": "octahedral (T)", "r²SCAN+rVV10": {"own_lattice_constant_A": 3.748, "strain_percent": 0.55, "size_of_its_own_step_V": 0.0}}], "symmetry": "The two hollow stackings aren't related by symmetry, so they can differ in energy, and their dipoles needn't be opposite.", "lattice_constant_A": {"r²SCAN+rVV10": 3.769, "rev-vdW-DF2": 3.751, "optB86b-vdW": 3.745, "LDA": 3.691}, "binding_energy_in_the_lower_hollow_meV_per_A2": {"r²SCAN+rVV10": 17.71, "LDA": 14.65}, "stackings": {"first hollow": {"sites": "AbC AbC", "spacing_A": {"r²SCAN+rVV10": 3.096, "rev-vdW-DF2": 2.99, "optB86b-vdW": 2.996, "LDA": 2.828}, "potential's_step_mV": {"r²SCAN+rVV10": 38.2, "rev-vdW-DF2": 53.0, "optB86b-vdW": 52.5, "LDA": 63.6, "HSE06-D3(BJ)": 30.9}, "upward_force_left_on_the_upper_layer_eV_per_A_per_cell": {"HSE06-D3(BJ)": -0.136}, "electrons_moved_up_1e12_per_cm2": {"r²SCAN+rVV10": [-0.98]}, "shear_mode_of_rigid_layers_per_cm": {"r²SCAN+rVV10": 15.8, "optB86b-vdW": 16.9, "LDA": 18.9}, "breathing_mode_of_rigid_layers_per_cm": {"r²SCAN+rVV10": 29.6, "rev-vdW-DF2": 31.4, "optB86b-vdW": 31.0, "LDA": 35.5}, "gap_eV": {"r²SCAN+rVV10": 0.741, "LDA": 0.137, "HSE06": 1.091}, "valence_and_conduction_edges_against_the_vacuum_above_eV": {"r²SCAN+rVV10": [-5.899, -5.158], "LDA": [-5.543, -5.406], "HSE06": [-6.093, -5.001]}, "their_places": {"r²SCAN+rVV10": ["Γ, with 76% and 24% on the layers from the bottom", "M, with 95% and 5% on the layers from the bottom"], "rev-vdW-DF2 with spin–orbit coupling": ["Γ, with 60% and 40% on the layers from the bottom", "M, with 91% and 9% on the layers from the bottom"], "HSE06": ["Γ, with 76% and 24% on the layers from the bottom", "M, with 95% and 5% on the layers from the bottom"]}}, "second hollow": {"sites": "AbC BcA", "energy_over_the_first_hollow_meV_per_cell": {"r²SCAN+rVV10": 26.01, "LDA": 51.72, "HSE06-D3(BJ)": 43.54}, "spacing_A": {"r²SCAN+rVV10": 3.253, "rev-vdW-DF2": 3.176, "optB86b-vdW": 3.182, "LDA": 3.067}, "potential's_step_mV": {"r²SCAN+rVV10": 18.2, "rev-vdW-DF2": 25.1, "optB86b-vdW": 24.8, "LDA": 28.6, "HSE06-D3(BJ)": 13.3}, "upward_force_left_on_the_upper_layer_eV_per_A_per_cell": {"HSE06-D3(BJ)": -0.124}, "electrons_moved_up_1e12_per_cm2": {"r²SCAN+rVV10": [-0.47]}, "shear_mode_of_rigid_layers_per_cm": {"r²SCAN+rVV10": 9.6, "optB86b-vdW": 9.0, "LDA": 6.8}, "breathing_mode_of_rigid_layers_per_cm": {"r²SCAN+rVV10": 28.0, "rev-vdW-DF2": 28.8, "optB86b-vdW": 28.6, "LDA": 29.4}, "gap_eV": {"r²SCAN+rVV10": 0.704, "LDA": 0.078, "HSE06": 1.052}, "valence_and_conduction_edges_against_the_vacuum_above_eV": {"r²SCAN+rVV10": [-5.904, -5.2], "LDA": [-5.553, -5.475], "HSE06": [-6.097, -5.045]}, "their_places": {"r²SCAN+rVV10": ["Γ, with 73% and 27% on the layers from the bottom", "M, with 88% and 12% on the layers from the bottom"], "rev-vdW-DF2 with spin–orbit coupling": ["Γ, with 50% and 50% on the layers from the bottom", "M, with 82% and 18% on the layers from the bottom"], "HSE06": ["Γ, with 72% and 28% on the layers from the bottom", "M, with 84% and 16% on the layers from the bottom"]}}, "bridge": {"sites": "midway between the hollows", "energy_over_the_first_hollow_meV_per_cell": {"r²SCAN+rVV10": 27.42, "LDA": 42.25, "HSE06-D3(BJ)": 45.43}, "spacing_A": {"r²SCAN+rVV10": 3.267, "LDA": 3.035}, "potential's_step_mV": {"r²SCAN+rVV10": 29.5, "LDA": 48.8, "HSE06-D3(BJ)": 23.4}, "upward_force_left_on_the_upper_layer_eV_per_A_per_cell": {"HSE06-D3(BJ)": -0.125}}, "eclipsed": {"sites": "AbC CaB", "energy_over_the_first_hollow_meV_per_cell": {"r²SCAN+rVV10": 83.52, "LDA": 90.53, "HSE06-D3(BJ)": 138.89}, "spacing_A": {"r²SCAN+rVV10": 3.706, "rev-vdW-DF2": 3.598, "optB86b-vdW": 3.6, "LDA": 3.469}, "potential's_step_mV": {"r²SCAN+rVV10": 36.8, "rev-vdW-DF2": 50.5, "optB86b-vdW": 50.0, "LDA": 60.9, "HSE06-D3(BJ)": 30.3}, "upward_force_left_on_the_upper_layer_eV_per_A_per_cell": {"HSE06-D3(BJ)": -0.109}}}, "sliding_between_the_hollows": {"change_in_the_step_from_the_first_to_the_second_mV": {"r²SCAN+rVV10": -20.0, "rev-vdW-DF2": -27.9, "optB86b-vdW": -27.7, "LDA": -35.0, "HSE06-D3(BJ)": -17.6}, "half_the_change_in_polarisation_pC_per_m": {"r²SCAN+rVV10": 0.088, "rev-vdW-DF2": 0.124, "optB86b-vdW": 0.123, "LDA": 0.155, "HSE06-D3(BJ)": 0.078}, "methods_agree_on_that_change's_sign": "yes", "methods_agree_on_the_lower_hollow": "yes", "barrier_from_the_lower_hollow_meV_per_cell": {"r²SCAN+rVV10": 29.99, "LDA": 52.31}, "barrier_from_the_lower_hollow_meV_per_A2": {"r²SCAN+rVV10": 2.438, "LDA": 4.433}, "barrier_from_the_higher_hollow_meV_per_cell": {"r²SCAN+rVV10": 3.98, "LDA": 0.61}, "largest_shear_stress_out_of_the_lower_hollow_MPa": {"r²SCAN+rVV10": 454.0, "LDA": 720.0}}, "r²SCAN+rVV10_along_the_long_diagonal": {"shift_from_the_eclipsed_stacking_A": [0.0, 1.088, 2.176, 2.72, 3.264, 3.808, 4.352, 5.44], "energy_meV_per_cell": [83.52, 53.95, 0.0, 12.83, 27.42, 29.42, 26.01, 58.04], "spacing_A": [3.706, 3.463, 3.096, 3.176, 3.267, 3.28, 3.253, 3.495], "potential's_step_mV": [36.8, 36.3, 38.2, 36.4, 29.5, 22.1, 18.2, 31.8]}, "second_code": {"method": "rev-vdW-DF2 in Quantum ESPRESSO, with PseudoDojo's norm-conserving potentials at 90 Ry, on VASP's structures", "bridge's_energy_over_the_first_hollow_meV_per_cell": {"Quantum ESPRESSO": 28.4}, "first_hollow's_step_mV": {"VASP": 53.0, "Quantum ESPRESSO": 54.4}}, "r²SCAN+rVV10_structure_in_the_first_hollow": {"cell_A": [[3.2641, -1.8845, 0.0], [3.2641, 1.8845, 0.0], [0.0, 0.0, 24.0]], "fractional_positions": {"Se": "0.0000 0.0000 0.3051; 0.6667 0.6667 0.4367; 0.0000 0.0000 0.5657; 0.6667 0.6667 0.6949", "Zr": "0.3333 0.3333 0.3709", "Hf": "0.3333 0.3333 0.6303"}}, "notes_on_the_results": {"doubts": ["In LDA the gap in the first hollow is under 0.15 eV, or closed (bands that overlap can show as a negative gap, or as a small positive one). So small a gap is rough, since the k-mesh and the smearing can move it by a few hundredths of an eV or more.", "In rev-vdW-DF2 with spin–orbit coupling and LDA the gap in the second hollow is under 0.15 eV, or closed (bands that overlap can show as a negative gap, or as a small positive one). So small a gap is rough, since the k-mesh and the smearing can move it by a few hundredths of an eV or more."]}, "run_times": ["rev-vdW-DF2 single point in Quantum ESPRESSO, 3 runs (6 atoms): 357 to 431 s each on 16 vCPUs (AMD EPYC)."]}